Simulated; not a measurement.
{"series": "H₂ splitting across the bonds of amorphous Al₃O₃N", "what_changes": "the bond", "about": "These values are gathered from the members' own records, and the series may have further members that aren't given here. A pair of members is compared in the methods that have both. The methods disagree on it if two put it in opposite orders, each by more than any stated margin, and it's otherwise too close to tell if one is within that margin. Signs are counted likewise. A percentage is null where the mean size is within the margin. Agreement between methods doesn't show that they're right.", "quantities": [{"quantity": "the lowest energy of reaction, in eV", "methods_and_checks": ["Plane-wave PAW DFT in VASP 6.6.1, at Γ, in periodic amorphous cells with no surface, which a learned potential quenched or annealed and DFT relaxed. The learned potential PET-MAD searched the bonds, and r²SCAN+rVV10 repeated a few. The other methods are single points at its structures. A molecule H–Y splits across a bond M–X, to give M–Y and X–H. It reacts, with no second one to help it, and energies have no zero-point term. A top is a path's highest saddle, and its barrier counts from the lowest minimum found before it, inside the film. A lowest value is among the few bonds that DFT repeated, and a typical one is a mean over about three near the potential's median. Energies over the free gas include the strain of making room in a cell of fixed volume, which a surface would spare, and which can outweigh the bonds' own energies in a dense film or for a large molecule. At a metal, Y usually ends among several cations, of which M is only one and needn't be the nearest, so a film's different bonds can give much the same products. In a silicate X may have no second Si, so that the reaction there cuts no bridge between two Si. These reactions missed our thin check against measurements: the lowest energies of reaction were about 1.1 eV (530%) too low, the measured ones lay between our lowest and typical ones, and one of three orders was wrong. In small molecules all four functionals put such tops about 0.2 eV (15%) under CCSD(T)'s, so their agreement doesn't bound the error. A typical value is also unsure by about 0.2 eV (11 to 27%), from the choice of bonds. In films with a metal, a harder search moved values by up to 0.4 eV (about half their size), and a large molecule's typical ones by far more."], "members": [{"member": "Al–N", "r²SCAN+rVV10": 0.02, "r²SCAN": 0.11, "rev-vdW-DF2": 0.26, "PBE0-D3(BJ)": -0.16}, {"member": "Al–O", "note": "M and X stay bonded.", "r²SCAN+rVV10": 0.27, "r²SCAN": 0.39, "rev-vdW-DF2": 0.43, "PBE0-D3(BJ)": 0.08}], "agreement": {"margin": 0.1, "all methods": {"on_each_member's_sign": {"agree": 0, "disagree": 1, "too_close_to_tell": 1}, "on_each_pair's_order": {"agree": 1, "disagree": 0}}, "r²SCAN against r²SCAN+rVV10": {"on_each_member's_sign": {"agree": 1, "disagree": 0, "too_close_to_tell": 1}, "on_each_pair's_order": {"agree": 1, "disagree": 0}, "mean_difference": 0.105, "mean_absolute_difference_as_percent_of_the_mean_size": 72.4, "mean_absolute_difference_in_changes_between_members_as_percent_of_their_mean_size": 12.0}, "rev-vdW-DF2 against r²SCAN+rVV10": {"on_each_member's_sign": {"agree": 1, "disagree": 0, "too_close_to_tell": 1}, "on_each_pair's_order": {"agree": 1, "disagree": 0}, "mean_difference": 0.2, "mean_absolute_difference_as_percent_of_the_mean_size": 137.9, "mean_absolute_difference_in_changes_between_members_as_percent_of_their_mean_size": 32.0}, "PBE0-D3(BJ) against r²SCAN+rVV10": {"on_each_member's_sign": {"agree": 0, "disagree": 0, "too_close_to_tell": 2}, "on_each_pair's_order": {"agree": 1, "disagree": 0}, "mean_difference": -0.185, "mean_absolute_difference_as_percent_of_the_mean_size": 127.6, "mean_absolute_difference_in_changes_between_members_as_percent_of_their_mean_size": 4.0}}}, {"quantity": "a typical top over the free gas, in eV", "methods_and_checks": ["Plane-wave PAW DFT in VASP 6.6.1, at Γ, in periodic amorphous cells with no surface, which a learned potential quenched or annealed and DFT relaxed. The learned potential PET-MAD searched the bonds, and r²SCAN+rVV10 repeated a few. The other methods are single points at its structures. A molecule H–Y splits across a bond M–X, to give M–Y and X–H. It reacts, with no second one to help it, and energies have no zero-point term. A top is a path's highest saddle, and its barrier counts from the lowest minimum found before it, inside the film. A lowest value is among the few bonds that DFT repeated, and a typical one is a mean over about three near the potential's median. Energies over the free gas include the strain of making room in a cell of fixed volume, which a surface would spare, and which can outweigh the bonds' own energies in a dense film or for a large molecule. At a metal, Y usually ends among several cations, of which M is only one and needn't be the nearest, so a film's different bonds can give much the same products. In a silicate X may have no second Si, so that the reaction there cuts no bridge between two Si. These reactions missed our thin check against measurements: the lowest energies of reaction were about 1.1 eV (530%) too low, the measured ones lay between our lowest and typical ones, and one of three orders was wrong. In small molecules all four functionals put such tops about 0.2 eV (15%) under CCSD(T)'s, so their agreement doesn't bound the error. A typical value is also unsure by about 0.2 eV (11 to 27%), from the choice of bonds. In films with a metal, a harder search moved values by up to 0.4 eV (about half their size), and a large molecule's typical ones by far more."], "members": [{"member": "Al–N", "note": "It's over 3 bonds. M and X stay bonded at 2 of them.", "r²SCAN+rVV10": 2.72, "r²SCAN": 2.85, "rev-vdW-DF2": 2.7, "PBE0-D3(BJ)": 2.61}, {"member": "Al–O", "note": "It's over 2 bonds. Of the 3 typical bonds studied, the molecule falls apart from a start with the bond already open at 1. M and X stay bonded at 2 of them.", "r²SCAN+rVV10": 2.51, "r²SCAN": 2.63, "rev-vdW-DF2": 2.52, "PBE0-D3(BJ)": 2.32}], "agreement": {"margin": 0.1, "all methods": {"on_each_member's_sign": {"agree": 2, "disagree": 0}, "on_each_pair's_order": {"agree": 1, "disagree": 0}}, "r²SCAN against r²SCAN+rVV10": {"on_each_member's_sign": {"agree": 2, "disagree": 0}, "on_each_pair's_order": {"agree": 1, "disagree": 0}, "mean_difference": 0.125, "mean_absolute_difference_as_percent_of_the_mean_size": 4.8, "mean_absolute_difference_in_changes_between_members_as_percent_of_their_mean_size": 4.8}, "rev-vdW-DF2 against r²SCAN+rVV10": {"on_each_member's_sign": {"agree": 2, "disagree": 0}, "on_each_pair's_order": {"agree": 1, "disagree": 0}, "mean_difference": -0.005, "mean_absolute_difference_as_percent_of_the_mean_size": 0.6, "mean_absolute_difference_in_changes_between_members_as_percent_of_their_mean_size": 14.3}, "PBE0-D3(BJ) against r²SCAN+rVV10": {"on_each_member's_sign": {"agree": 2, "disagree": 0}, "on_each_pair's_order": {"agree": 1, "disagree": 0}, "mean_difference": -0.15, "mean_absolute_difference_as_percent_of_the_mean_size": 5.7, "mean_absolute_difference_in_changes_between_members_as_percent_of_their_mean_size": 38.1}}}, {"quantity": "a typical energy of reaction, in eV", "methods_and_checks": ["Plane-wave PAW DFT in VASP 6.6.1, at Γ, in periodic amorphous cells with no surface, which a learned potential quenched or annealed and DFT relaxed. The learned potential PET-MAD searched the bonds, and r²SCAN+rVV10 repeated a few. The other methods are single points at its structures. A molecule H–Y splits across a bond M–X, to give M–Y and X–H. It reacts, with no second one to help it, and energies have no zero-point term. A top is a path's highest saddle, and its barrier counts from the lowest minimum found before it, inside the film. A lowest value is among the few bonds that DFT repeated, and a typical one is a mean over about three near the potential's median. Energies over the free gas include the strain of making room in a cell of fixed volume, which a surface would spare, and which can outweigh the bonds' own energies in a dense film or for a large molecule. At a metal, Y usually ends among several cations, of which M is only one and needn't be the nearest, so a film's different bonds can give much the same products. In a silicate X may have no second Si, so that the reaction there cuts no bridge between two Si. These reactions missed our thin check against measurements: the lowest energies of reaction were about 1.1 eV (530%) too low, the measured ones lay between our lowest and typical ones, and one of three orders was wrong. In small molecules all four functionals put such tops about 0.2 eV (15%) under CCSD(T)'s, so their agreement doesn't bound the error. A typical value is also unsure by about 0.2 eV (11 to 27%), from the choice of bonds. In films with a metal, a harder search moved values by up to 0.4 eV (about half their size), and a large molecule's typical ones by far more."], "members": [{"member": "Al–N", "note": "It's over 3 bonds. M and X stay bonded at 2 of them.", "r²SCAN+rVV10": 1.89, "r²SCAN": 2.01, "rev-vdW-DF2": 1.91, "PBE0-D3(BJ)": 1.71}, {"member": "Al–O", "note": "It's over 3 bonds. M and X stay bonded at 2 of them.", "r²SCAN+rVV10": 2.09, "r²SCAN": 2.21, "rev-vdW-DF2": 2.08, "PBE0-D3(BJ)": 1.9}], "agreement": {"margin": 0.1, "all methods": {"on_each_member's_sign": {"agree": 2, "disagree": 0}, "on_each_pair's_order": {"agree": 1, "disagree": 0}}, "r²SCAN against r²SCAN+rVV10": {"on_each_member's_sign": {"agree": 2, "disagree": 0}, "on_each_pair's_order": {"agree": 1, "disagree": 0}, "mean_difference": 0.12, "mean_absolute_difference_as_percent_of_the_mean_size": 6.0, "mean_absolute_difference_in_changes_between_members_as_percent_of_their_mean_size": 0.0}, "rev-vdW-DF2 against r²SCAN+rVV10": {"on_each_member's_sign": {"agree": 2, "disagree": 0}, "on_each_pair's_order": {"agree": 1, "disagree": 0}, "mean_difference": 0.005, "mean_absolute_difference_as_percent_of_the_mean_size": 0.8, "mean_absolute_difference_in_changes_between_members_as_percent_of_their_mean_size": 15.0}, "PBE0-D3(BJ) against r²SCAN+rVV10": {"on_each_member's_sign": {"agree": 2, "disagree": 0}, "on_each_pair's_order": {"agree": 1, "disagree": 0}, "mean_difference": -0.185, "mean_absolute_difference_as_percent_of_the_mean_size": 9.3, "mean_absolute_difference_in_changes_between_members_as_percent_of_their_mean_size": 5.0}}}]}